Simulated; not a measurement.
{"formula": "CsAg(NO3)2", "space_group": "C2/m", "property": "dielectric response", "method": {"name": "r²SCAN perturbation theory, at 0 K", "program": "dft", "known_error": "In our tests against measurements, in r²SCAN, electronic permittivities under 5, in transition metals' compounds, were typically 10% off (4 crystals), and static ones under 20 were 4% off (85, mostly measured at room temperature)."}, "notes": ["The indices and the reflectance, at normal incidence, hold well below the gap and above the vibrations, and the polarisability is by Clausius and Mossotti's relation. A single permittivity is a mean over directions, and the single index and the reflectance follow from the mean electronic permittivity. The principal indices are listed lowest first, and the birefringence is their spread.", "Tensors have x along a and y in the plane of a and b, and a Born tensor is that of the atom at its site's listed position, with a row for each direction of the field. An element's sites are numbered in the structure's order.", "The listed frequencies are harmonic, at Γ and transverse, with each degenerate set given once. Stability away from Γ wasn't calculated.", "The remaining notes are on the crystal's structure and ground state.", "r²SCAN puts Cu's and Ag's filled d levels too high, so such a compound's gap is typically 0.8 to 1.5 eV too narrow, and can close."], "values": {"static_permittivity": 6.82, "electronic_permittivity": 2.59, "ionic_permittivity": 4.23, "refractive_index": 1.61, "principal_refractive_indices": [1.551, 1.6, 1.678], "birefringence": 0.127, "reflectance_below_the_gap": 0.055, "electronic_polarisability_Å3_per_formula_unit": 13.0, "static_permittivity_tensor": [[6.2, 0, 0.51], [0, 8.2, 0], [0.51, 0, 6.06]], "electronic_permittivity_tensor": [[2.82, 0, 0], [0, 2.41, 0], [0, 0, 2.56]], "born_charges_e": [{"site": "Cs", "mean": 1.39, "tensor": [[1.39, 0, 0.05], [0, 1.53, 0], [0.08, 0, 1.25]]}, {"site": "Ag", "mean": 1.24, "tensor": [[1.46, 0, 0.04], [0, 0.84, 0], [-0.1, 0, 1.42]]}, {"site": "N1", "mean": 1.9, "tensor": [[2.56, 0, -0.25], [0, 0.14, 0], [0.31, 0, 2.99]]}, {"site": "N2", "mean": 1.92, "tensor": [[2.94, 0, 0.29], [0, 2.49, 0], [0.26, 0, 0.33]]}, {"site": "O1", "mean": -1.08, "tensor": [[-1.37, 0, 0.65], [0, -0.52, 0], [0.5, 0, -1.36]]}, {"site": "O2", "mean": -1.08, "tensor": [[-0.75, 0, -0.07], [0, -0.37, 0], [-0.32, 0, -2.11]]}, {"site": "O3", "mean": -1.04, "tensor": [[-1.68, 0, -0.38], [0, -0.34, 0], [-0.46, 0, -1.09]]}, {"site": "O4", "mean": -1.09, "tensor": [[-2.11, 0, -0.19], [0, -0.74, 0], [-0.15, 0, -0.42]]}, {"site": "O5", "mean": -1.08, "tensor": [[-1.22, 0.49, -0.08], [0.45, -1.52, 0.05], [-0.05, 0.05, -0.5]]}], "infrared_active_frequencies_cm-1": [28, 34, 45, 61, 68, 73, 75, 119, 134, 141, 150, 160, 171, 187, 196, 721, 726, 732, 734, 803, 813, 1067, 1073, 1334, 1353, 1390, 1490], "permittivity_that_each_adds": [0.04, 0.3, 1.04, 0.7, 0.27, 0.5, 0.32, 0.18, 0.04, 0.38, 0.0, 0.0, 0.08, 0.06, 0.11, 0.0, 0.0, 0.0, 0.0, 0.0, 0.0, 0.0, 0.0, 0.04, 0.06, 0.08, 0.02], "other_optical_frequencies_cm-1": [29, 32, 46, 49, 50, 70, 75, 77, 102, 123, 133, 137, 140, 156, 179, 200, 238, 239, 719, 726, 733, 734, 806, 821, 1068, 1072, 1322, 1348, 1381, 1448], "highest_polar_longitudinal_frequency_cm-1": 1516}, "structure": {"cell": {"a": 20.633, "b": 5.572, "c": 5.496, "beta": 96.13}, "sites": [["Cs", "4i", 0.0905, 0, 0.286], ["Ag", "4i", 0.3213, 0, 0.1796], ["N", "4i", 0.2597, 0, 0.6617], ["N", "4i", 0.4611, 0, 0.2344], ["O", "4i", 0.2186, 0, 0.8127], ["O", "4i", 0.2408, 0, 0.436], ["O", "4i", 0.3196, 0, 0.7322], ["O", "4i", 0.4786, 0, 0.7414], ["O", "8j", 0.0702, 0.3051, 0.7781]], "relaxed_in": "r²SCAN", "starting_structure": "a calculated one from the Materials Project"}, "ground_state": {"method": "r²SCAN", "program": "dft", "energy_above_hull_meV_per_atom": 0, "magnetic_order": "none"}, "notes_on_the_results": {"notes": ["Of the 4.23 that the ions add to the mean permittivity, 1.04 comes from the vibration at 45 cm⁻¹ (kinetic energy 66% O, 17% N and 16% Cs), 0.70 from that at 61 cm⁻¹ (45% Cs and 43% O) and 0.50 from that at 73 cm⁻¹ (51% O, 31% Cs and 14% N). The lowest vibration that adds 0.1 or more is at 34 cm⁻¹ (62% Ag, 21% Cs and 15% O), and adds 0.30. The polar vibrations' mean frequency, weighted by what each adds and taken over inverse squares, is 58 cm⁻¹.", "The lowest optical vibration's kinetic energy is 36% Ag, 34% Cs and 23% O, and the highest one's 70% N and 30% O.", "The structure's symmetry forbids piezoelectricity."]}, "run_times": {"this_property": ["r²SCAN DFPT Γ-point phonons, permittivity and Born charges with their ground state (20 atoms, 36 k-points, further k-points of its own for the field's response): 38 s on 16 vCPUs (AMD EPYC)."]}}